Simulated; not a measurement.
{"title": "Bi(CH₃)₃(g) → Bi(CH₃)₂* + CH₃*, at two bonded surface atoms (bare Ga and bare As) on GaAs(110)", "sort": "dissociative adsorption", "process": "epitaxy on GaAs from the vapour, or its doping, pretreatment or contamination", "equation": "Bi(CH₃)₃(g) → Bi(CH₃)₂* + CH₃*", "surface": "GaAs(110): unreconstructed, and the face of cleavage rather than the usual one of growth. It is clean. The site is two bonded surface atoms (Ga and As), which are bare. In the equation, * marks a group on the surface.", "molecules": ["trimethylbismuth"], "series": [{"series": "dissociative adsorption, as the reaction changes (crystal: GaAs; face: (110); cover of the other sites: none; at two bonded surface atoms (bare Ga and bare As))", "what_changes": "the reaction", "here": "Bi(CH₃)₃(g) → Bi(CH₃)₂* + CH₃*"}, {"series": "dissociative adsorption, as the face changes (reaction: Bi(CH₃)₃(g) → Bi(CH₃)₂* + CH₃*; crystal: GaAs; cover of the other sites: none)", "what_changes": "the face", "here": "(110), at two bonded surface atoms (bare Ga and bare As)"}, {"series": "dissociative adsorption, as the crystal changes (reaction: Bi(CH₃)₃(g) → Bi(CH₃)₂* + CH₃*; face: (110); cover of the other sites: none; site: two bonded surface atoms)", "what_changes": "the crystal", "here": "GaAs, at two bonded surface atoms (bare Ga and bare As)"}], "method": {"slab": "The slab has 5 atomic layers, and was built at the bulk's r²SCAN+rVV10 lattice constants. Its lowest layer is held, as is the underside's ending of H. The top's reconstruction and cover were chosen, and weren't tested against others. For this record DFT relaxed all but the 24 held atoms of the slab's 72 (Ga₃₀As₃₀H₁₂), in a periodic cell of 11.98 by 11.30 Å at 90° (1.35 nm²) that is 27.5 Å high.", "dft": "Plane-wave PAW DFT in our DFT code, with a cutoff of 510 eV (around which the plane waves fade out), a 2×2 mesh of k-points shifted from Γ by 0.5 and 0.5 of a step, Gaussian smearing of 0.02 eV and a dipole correction. Each gas is one molecule in a box, at the same cutoff. Structures were converged on r²SCAN+rVV10's own forces, to 0.03 eV/Å unless a doubt says otherwise, by our optimiser, in which a learned potential only chooses the next point. Each energy is then a single point with a search for lower electronic states, magnetic ones included. The values in HSE06-D3(BJ), rev-vdW-DF2 and RPBE are such single points on r²SCAN+rVV10's structures, and not those methods' own minima or saddles. RPBE has no dispersion term, so can put a state that dispersion binds, as it does a large adsorbed molecule, far too high.", "search": "Paths were searched with the potential PET-MAD (PET-MAD-S 1.6, learned from r²SCAN without spin), with D3(BJ) added. From 2 choices of reacting atoms it relaxed 108 poses with the bonds half made, tried to climb from 17 of them to saddles, and drove the bonds from 10 other starts, and found 17 paths, repeats included. The choices were of these sorts: Bi(CH₃)₂ goes to the Ga atom and CH₃ to the As atom; Bi(CH₃)₂ goes to the As atom and CH₃ to the Ga atom. One of the lowest paths was then tried in DFT. Each saddle has a negative curvature in DFT, and was followed down on both sides. A lower path, or another reaction altogether, may exist. Any barrier between the gas and the path's start wasn't searched for in DFT.", "zero_point_terms": "They are harmonic, from the vibrations of 19 atoms at and around the reacting bonds, with all the others held. Each is for r²SCAN+rVV10's own states, and needn't suit a method whose value is between others.", "warnings": "The optimiser's points go through the program's interface for dynamics, which can warn of a trajectory's energy whenever the search jumps to an unrelated structure. A real change of electronic state at a given structure shows against its single point, and is then listed as a doubt."}, "known_errors": ["This sort of step missed our check against measurements. Against 3 measured activation energies of hydrides' and HCl's sticking on Si(001) and Ge(001), with zero-point terms added and the lowest of our mechanisms for each, r²SCAN+rVV10 was off by 0.33 eV on average (98% of their mean size), and too low in each. On the same structures the error was 0.26 eV (77%) in HSE06-D3(BJ), 0.21 eV (62%) in rev-vdW-DF2, 0.19 eV (57%) in RPBE. An apparent activation energy of sticking is only a rough measure of the saddle's energy from the gas.", "In 94 random steps of this kind, a second search with two to four times the tries found a path more than 0.1 eV lower, or one with no barrier, in 6, where barriers averaged 1.0 eV. Six slower ones hadn't ended, and neither search can find a mechanism that wasn't among its routes.", "On our structures, mostly of non-metals, VASP's single points repeated 133 of r²SCAN+rVV10's barriers to 0.008 eV on average (1% of their mean size), and 159 reaction energies to 0.012 eV (1%). A finer k-mesh moved such values by under 0.01 eV on average (under 1%), and by 0.17 eV at most.", "Energies are electronic ones, extrapolated to no smearing, with no zero-point, thermal or entropy terms and no spin–orbit coupling. They hold for this slab and coverage, and the slab's size wasn't varied for this case."], "reacting_bonds": {"site_and_mechanism": "Bi(CH₃)₂ goes to the As atom and CH₃ to the Ga atom", "bonds_to_form": ["Bi73–As2", "C74–Ga5"], "bonds_to_break": ["Bi73–C74"]}, "outcome": "One saddle was found on the path.", "values": [{"quantity": "barrier", "definition": "The energy of the saddle less that of the adsorbed complex. The path itself starts 0.35 eV above the latter, and no barrier between those two was calculated.", "eV": {"r²SCAN+rVV10": 1.19, "HSE06-D3(BJ)": 1.28, "rev-vdW-DF2": 1.17, "RPBE": 1.19}, "agreement": "The slab's 3 methods with dispersion span 0.11 eV, or 9% of r²SCAN+rVV10's value.", "zero_point_term_to_add_eV": {"r²SCAN+rVV10": -0.05}}, {"quantity": "saddle's energy from the gas", "definition": "The energy of the saddle less that of the reactants apart. It's negative where the saddle lies below the gas's level.", "eV": {"r²SCAN+rVV10": 0.29, "HSE06-D3(BJ)": 0.1, "rev-vdW-DF2": 0.45, "RPBE": 1.24}, "agreement": "The slab's 3 methods with dispersion agree on the sign, and span 0.35 eV, or 121% of r²SCAN+rVV10's value. RPBE, without dispersion, has the same sign as r²SCAN+rVV10.", "zero_point_term_to_add_eV": {"r²SCAN+rVV10": 0.0}}, {"quantity": "reverse barrier", "definition": "The energy of the saddle less that of the path's end.", "eV": {"r²SCAN+rVV10": 1.89, "HSE06-D3(BJ)": 2.06, "rev-vdW-DF2": 1.81, "RPBE": 1.62}, "agreement": "The slab's 3 methods with dispersion span 0.25 eV, or 13% of r²SCAN+rVV10's value.", "zero_point_term_to_add_eV": {"r²SCAN+rVV10": -0.03}}, {"quantity": "largest rise", "definition": "Each method's own largest rise from one state to a later one, between the reactants and the products, among the states that it calculated. In r²SCAN+rVV10 it's from the adsorbed complex to the saddle.", "eV": {"r²SCAN+rVV10": 1.19, "HSE06-D3(BJ)": 1.28, "rev-vdW-DF2": 1.17, "RPBE": 1.24}, "agreement": "The slab's 3 methods with dispersion span 0.11 eV, or 9% of r²SCAN+rVV10's value.", "zero_point_term_to_add_eV": {"r²SCAN+rVV10": -0.05}}, {"quantity": "adsorption energy", "definition": "The energy of the adsorbed complex less that of the reactants apart. It's negative where the gas binds, before it reacts. Only places near the reacting sites were searched.", "eV": {"r²SCAN+rVV10": -0.91, "HSE06-D3(BJ)": -1.18, "rev-vdW-DF2": -0.72, "RPBE": 0.05}, "agreement": "The slab's 3 methods with dispersion agree on the sign, and span 0.46 eV, or 51% of r²SCAN+rVV10's value. RPBE, without dispersion, has the opposite sign to r²SCAN+rVV10.", "zero_point_term_to_add_eV": {"r²SCAN+rVV10": 0.04}}, {"quantity": "reaction energy", "definition": "The energy of the path's end less that of the reactants apart. It's negative where the step releases energy. The product is the minimum in which this path ends, and may not be the lowest.", "eV": {"r²SCAN+rVV10": -1.6, "HSE06-D3(BJ)": -1.96, "rev-vdW-DF2": -1.36, "RPBE": -0.39}, "agreement": "The slab's 3 methods with dispersion agree on the sign, and span 0.60 eV, or 37% of r²SCAN+rVV10's value. RPBE, without dispersion, has the same sign as r²SCAN+rVV10.", "zero_point_term_to_add_eV": {"r²SCAN+rVV10": 0.03}}], "rate_constants": {"about": "log₁₀ of rates in s⁻¹ over one saddle at one site, by harmonic transition-state theory. Each takes its method's energies, and r²SCAN+rVV10's quantum vibrations of the atoms that the zero-point terms cover, with those under 50 cm⁻¹ raised to that. The spread is that of the methods with dispersion. It isn't the whole error, since tunnelling, other paths, anharmonic motion and the other atoms' entropy are left out. None is given where a barrier is too low for the theory, or from a molecule that the method binds by under 3kT. They haven't been checked against measurements, and aren't rates of growth or etching.", "tables": [{"of": "From the gas over the saddle. It's for a free site and an ideal gas at 1 Torr, and holds while adsorbed molecules mostly desorb again. None is given where they would mostly fill the site.", "rates": [{"celsius": 400, "log10_per_second": {"r²SCAN+rVV10": -2.3, "HSE06-D3(BJ)": -0.9, "rev-vdW-DF2": -3.6, "RPBE": -9.5}, "spread_in_decades": 2.7}, {"celsius": 550, "log10_per_second": {"r²SCAN+rVV10": -1.8, "HSE06-D3(BJ)": -0.7, "rev-vdW-DF2": -2.8, "RPBE": -7.6}, "spread_in_decades": 2.1}, {"celsius": 700, "log10_per_second": {"r²SCAN+rVV10": -1.4, "HSE06-D3(BJ)": -0.4, "rev-vdW-DF2": -2.3, "RPBE": -6.3}, "spread_in_decades": 1.9}]}, {"of": "From the adsorbed complex over the saddle. The molecule can desorb instead, so this doesn't rank gases by how readily they react.", "rates": [{"celsius": 400, "log10_per_second": {"r²SCAN+rVV10": 3.7, "HSE06-D3(BJ)": 3.0, "rev-vdW-DF2": 3.8, "RPBE": null}, "spread_in_decades": 0.8}, {"celsius": 550, "log10_per_second": {"r²SCAN+rVV10": 5.3, "HSE06-D3(BJ)": 4.7, "rev-vdW-DF2": 5.4, "RPBE": null}, "spread_in_decades": 0.7}, {"celsius": 700, "log10_per_second": {"r²SCAN+rVV10": 6.4, "HSE06-D3(BJ)": 5.9, "rev-vdW-DF2": 6.5, "RPBE": null}, "spread_in_decades": 0.6}]}, {"of": "Backwards from the path's end over the saddle.", "rates": [{"celsius": 400, "log10_per_second": {"r²SCAN+rVV10": -1.5, "HSE06-D3(BJ)": -2.8, "rev-vdW-DF2": -0.9, "RPBE": 0.5}, "spread_in_decades": 1.9}, {"celsius": 550, "log10_per_second": {"r²SCAN+rVV10": 1.1, "HSE06-D3(BJ)": 0.0, "rev-vdW-DF2": 1.5, "RPBE": 2.7}, "spread_in_decades": 1.5}, {"celsius": 700, "log10_per_second": {"r²SCAN+rVV10": 2.8, "HSE06-D3(BJ)": 1.9, "rev-vdW-DF2": 3.2, "RPBE": 4.2}, "spread_in_decades": 1.3}]}]}, "states": {"about": "All of these are r²SCAN+rVV10's, unless a key names another method. An atom's number is its place in the cell, and a bonded neighbour is any atom within about 1.3 times the sum of the covalent radii, which at a saddle can be a mere contact. Energies count from the surface before the step, with any arriving gas far away. An imaginary wavenumber is from DFT's curvature along a direction that the optimiser's model gave, so its size is a lower limit. A slab's gap and edges are those of the whole thin slab at its k-points, surface states and underside included, so they aren't the material's own. Those points omit Γ, so they can overstate even the slab's gap, and serve only to compare states. Where a molecule has no bound empty level, its LUMO is a state of its box. The dipole is the whole cell's, and is positive where its positive end is on top.", "in_order": [{"state": "the surface before the step", "is": "a minimum", "bonded_neighbours_Å": {"As2": "Ga5 2.42, Ga4 2.42, Ga14 2.47", "Ga5": "As17 2.41, As2 2.42, As3 2.42"}, "bader_charges_e": {"As2": -0.63, "Ga5": 0.68}, "gap_eV": {"r²SCAN+rVV10": 1.73, "HSE06-D3(BJ)": 2.11}, "band_edges_from_the_vacuum_eV": {"r²SCAN+rVV10": {"highest_filled": -5.48, "lowest_empty": -3.75}, "HSE06-D3(BJ)": {"highest_filled": -5.66, "lowest_empty": -3.54}}, "dipole_e_Å": -0.12}, {"state": "the arriving gas", "is": "a molecule of BiC₃H₉", "lengths_Å": {"Bi73–C74": 2.26}, "bonded_neighbours_Å": {"Bi73": "C82 2.26, C78 2.26, C74 2.26", "C74": "H76 1.09, H77 1.09, H75 1.09, Bi73 2.26"}, "bader_charges_e": {"Bi73": 0.96, "C74": -0.31}, "homo_lumo_gap_eV": {"r²SCAN+rVV10": 5.47, "HSE06-D3(BJ)": 5.72}}, {"state": "the adsorbed complex", "is": "a minimum off the path, the lowest that was found with the gas whole, which may lie at another site", "energy_eV": -0.91, "lengths_Å": {"Bi73–C74": 2.25, "Bi73–Ga5": 2.9, "Bi73–As2": 3.78}, "bonded_neighbours_Å": {"As2": "Ga4 2.41, Ga14 2.44, Ga5 2.45", "Ga5": "As17 2.42, As3 2.45, As2 2.45, Bi73 2.90", "Bi73": "C78 2.25, C74 2.25, C82 2.25, Ga5 2.90", "C74": "H76 1.09, H75 1.09, H77 1.09, Bi73 2.25"}, "bader_charges_e": {"As2": -0.67, "Ga5": 0.64, "Bi73": 0.96, "C74": -0.32, "sum over the atoms from the gas": 0.17}, "gap_eV": {"r²SCAN+rVV10": 1.77, "HSE06-D3(BJ)": 2.16}, "dipole_e_Å": 0.29, "other_bonds_since_the_reactants": "Ga5–Bi73 formed"}, {"state": "the path's start", "is": "a minimum", "energy_eV": -0.56, "lengths_Å": {"Bi73–As2": 4.47, "C74–Ga5": 3.05, "Bi73–C74": 2.28}}, {"state": "the saddle", "is": "a saddle", "energy_eV": 0.29, "lengths_Å": {"Bi73–As2": 3.21, "C74–Ga5": 2.08, "Bi73–C74": 2.88}, "angles_deg": {"C74–Bi73–As2": 70, "Bi73–C74–Ga5": 80}, "imaginary_wavenumber_per_cm": 95, "bonded_neighbours_Å": {"As2": "Ga4 2.40, Ga14 2.43, Ga5 2.46, Bi73 3.21", "Ga5": "C74 2.08, As17 2.45, As2 2.46, As3 2.47", "Bi73": "C82 2.27, C78 2.27, As2 3.21", "C74": "H77 1.09, H76 1.09, H75 1.10, Ga5 2.08"}, "bader_charges_e": {"As2": -0.78, "Ga5": 0.86, "Bi73": 1.16, "C74": -0.48, "sum over the atoms from the gas": 0.13}, "gap_eV": {"r²SCAN+rVV10": 1.01, "HSE06-D3(BJ)": 1.38}, "dipole_e_Å": 0.59}, {"state": "the path's end", "is": "a minimum", "energy_eV": -1.6, "lengths_Å": {"Bi73–As2": 2.73, "C74–Ga5": 1.97, "Bi73–C74": 5.15}, "bonded_neighbours_Å": {"As2": "Ga4 2.42, Ga14 2.45, Ga5 2.58, Bi73 2.73", "Ga5": "C74 1.97, As3 2.45, As17 2.48, As2 2.58", "Bi73": "C82 2.27, C78 2.27, As2 2.73", "C74": "H75 1.09, H77 1.09, H76 1.09, Ga5 1.97"}, "bader_charges_e": {"As2": -0.71, "Ga5": 0.94, "Bi73": 0.85, "C74": -0.39, "sum over the atoms from the gas": -0.1}, "gap_eV": {"r²SCAN+rVV10": 1.78, "HSE06-D3(BJ)": 2.17}, "dipole_e_Å": 0.24}]}, "structures": {"about": "Positions in Å of the reacting groups and the atoms that hold them, with the vacuum along +z. The slab is periodic in its plane, so two bonded atoms may be printed a cell apart. The minima and saddles are r²SCAN+rVV10's.", "the path's start": "As2 3.99 1.13 15.47; As3 7.99 1.14 15.48; Ga4 2.00 2.37 14.87; Ga5 5.99 2.37 14.88; Ga14 3.99 -0.06 13.33; As17 5.99 4.17 13.26; Bi73 4.02 3.74 19.10; C74 5.68 3.83 17.54; H75 5.22 4.20 16.61; H76 6.46 4.52 17.85; H77 6.09 2.82 17.44; C78 4.02 5.99 19.38; H79 3.14 6.27 19.96; H80 4.92 6.27 19.91; H81 3.99 6.46 18.40; C82 2.33 3.83 17.57; H83 1.93 2.82 17.46; H84 1.54 4.50 17.90; H85 2.76 4.22 16.64", "the saddle": "As2 3.98 1.21 15.35; As3 7.99 1.16 15.44; Ga4 1.94 2.36 14.82; Ga5 6.01 2.60 15.21; Ga14 3.99 -0.09 13.30; As17 6.00 4.14 13.30; Bi73 5.71 1.08 18.05; C74 5.84 3.73 16.94; H75 5.34 4.55 16.41; H76 5.17 3.58 17.80; H77 6.81 4.07 17.29; C78 7.18 2.21 19.35; H79 7.36 1.57 20.22; H80 8.11 2.35 18.80; H81 6.78 3.17 19.67; C82 3.94 1.76 19.30; H83 3.02 1.56 18.76; H84 3.97 1.16 20.22; H85 4.02 2.81 19.55", "the path's end": "As2 4.00 1.33 15.20; As3 8.00 1.11 15.51; Ga4 1.86 2.38 14.78; Ga5 6.16 2.72 15.42; Ga14 3.99 -0.08 13.19; As17 5.99 4.09 13.34; Bi73 3.26 -0.67 16.92; C74 5.93 3.74 17.09; H75 4.98 4.27 17.10; H76 5.97 3.04 17.93; H77 6.74 4.46 17.19; C78 5.38 -1.11 17.58; H79 5.38 -2.01 18.18; H80 6.02 -1.23 16.70; H81 5.75 -0.26 18.16; C82 2.85 0.72 18.66; H83 1.89 1.21 18.50; H84 2.81 0.11 19.57; H85 3.66 1.45 18.72"}, "run_times": ["relaxations with the learned potential PET-MAD and D3(BJ) (72 atoms): 32 s on 8 vCPUs (AMD EPYC).", "search for the step's paths with the learned potential PET-MAD and D3(BJ) (85 atoms): 2,871 s on 16 vCPUs (Intel Xeon).", "r²SCAN+rVV10 relaxation in our DFT code, with the learned potential PET-MAD choosing the steps, 3 runs (72 to 85 atoms): 72 to 309 s each on 16 vCPUs (AMD EPYC, Intel Xeon).", "r²SCAN+rVV10 single point in our DFT code, with a search for lower electronic states, 6 runs (72 to 85 atoms): 143 to 386 s each on 16 vCPUs (AMD EPYC, Intel Xeon).", "r²SCAN+rVV10 relaxation of a molecule in our DFT code, with the learned potential PET-MAD choosing the steps (13 atoms): 34 s on 8 vCPUs (AMD EPYC).", "r²SCAN+rVV10 single point of a molecule in our DFT code, with a search for lower electronic states (13 atoms): 39 s on 8 vCPUs (AMD EPYC).", "r²SCAN+rVV10 search for saddles and their ends in our DFT code, with the learned potential PET-MAD choosing the steps (85 atoms): 1,131 s on 16 vCPUs (AMD EPYC).", "rev-vdW-DF2 single point of a molecule in our DFT code, with a search for lower electronic states (13 atoms): 27 s on 8 vCPUs (Intel Xeon).", "RPBE single point of a molecule in our DFT code, with a search for lower electronic states (13 atoms): 18 s on 8 vCPUs (Intel Xeon).", "HSE06-D3(BJ) single point of a molecule in our DFT code, with a search for lower electronic states (13 atoms): 29 s on 8 vCPUs (AMD EPYC 9755).", "rev-vdW-DF2 single point in our DFT code, with a search for lower electronic states (72 atoms): 117 s on 16 vCPUs (AMD EPYC).", "RPBE single point in our DFT code, with a search for lower electronic states (72 atoms): 109 s on 16 vCPUs (AMD EPYC).", "HSE06-D3(BJ) single point in our DFT code, with a search for lower electronic states (72 atoms): 21 s on one H200.", "rev-vdW-DF2 single points on 3 structures in our DFT code, with a search for lower electronic states (85 atoms): 849 s on 16 vCPUs (Intel Xeon).", "RPBE single points on 3 structures in our DFT code, with a search for lower electronic states (85 atoms): 600 s on 16 vCPUs (AMD EPYC 9755).", "HSE06-D3(BJ) single points on 3 structures in our DFT code, with a search for lower electronic states (85 atoms): 4,048 s on 16 vCPUs (Intel Xeon).", "r²SCAN+rVV10 force constants by finite differences in our DFT code, 4 runs (72 to 85 atoms): 669 to 4,758 s each on 16 vCPUs (AMD EPYC, Intel Xeon).", "r²SCAN+rVV10 force constants by finite differences in our DFT code (13 atoms): 532 s on 8 vCPUs (Intel Xeon)."]}